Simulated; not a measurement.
{"formula": "LiGdF4", "space_group": "I4_1/a", "property": "the electronic and static permittivities, Born charges and optical vibrations at Γ", "method": {"name": "the dielectric response, starting from the crystal as relaxed in PBE+D3", "program": "our DFT code", "run_in": "PBE+D3", "as_run": ["Our DFT code calculated the response to a field and the vibrations at Γ by perturbation theory in PBE+D3, for the relaxed crystal, in its magnetic order."], "by_quantity": ["birefringence: PBE+D3, of the electrons alone, at long wavelengths; in size", "refractive index: PBE+D3, of the electrons alone, at long wavelengths"], "in_general": "Perturbation theory gives the electronic permittivity and, except in most magnets, the Born charges. Where it can't take the ground state's functional, another stands in. Harmonic vibrations give the ions' part. Against measurements, r²SCAN's electronic permittivity was typically 5% off (HSE06's 2%), at worst 31% high or 66% low, and the top frequency 3%. Across 120 crystals, r²SCAN's static permittivity was typically 4% off below 20, and 21% above. Our DFT code gives the electrons' response and force constants. A repeat uses VASP. Our own scripts take slopes where runs give only forces or Berry phases, impose symmetry and sum rules, find the modes, and apply Gonze and Lee's formulas."}, "notes": ["Our DFT code calculated the response to a field and the vibrations at Γ by perturbation theory in PBE+D3, for the relaxed crystal, in its magnetic order."], "structure": {"origin_choice": 2, "cell": {"a": 5.228, "c": 10.999}, "sites": [["Li", "4a", 0, 0.25, 0.125], ["Gd", "4b", 0, 0.25, 0.625], ["F", "16f", 0.1616, 0.0277, 0.7946]], "relaxed_in": "PBE+D3", "starting_structure": "a calculated one, made by putting other elements into a structure from the Materials Project or the Crystallography Open Database and relaxing it with the learned potential PET-OMat"}, "values": {"electronic_permittivity": 2.44, "static_permittivity": 8.8, "refractive_index": 1.561, "birefringence": 0.046, "lowest_optical_vibration_at_Γ_in_cm⁻¹": 118, "highest_vibration_at_Γ_without_the_longitudinal_shift_in_cm⁻¹": 449, "highest_vibration_at_Γ_with_the_longitudinal_shift_in_cm⁻¹": 554}, "notes_on_the_results": {"notes": ["Electronic permittivity ε∞, with the ions held: 2.39 in the plane of a and b and 2.53 along c, with a mean of 2.44. Well below the gap and above the vibrations, the mean gives a refractive index of 1.561, and the birefringence is 0.046, with the higher index for a field along c.", "Born charges in e, as means over directions: Li +1.12, Gd +3.70, F −1.20 (principal values −1.70, −1.19 and −0.72).", "Static permittivity, with the ions free and the cell held: 8.65 in the plane of a and b and 9.03 along c, with a mean of 8.78. Of the 6.35 that the ions add to the mean, 2.08 comes from the vibration at 127 cm⁻¹ (kinetic energy 89% F), 1.28 from that at 187 cm⁻¹ (82% F and 16% Gd) and 1.08 from that at 261 cm⁻¹ (77% F and 17% Gd). The polar vibrations' mean frequency, weighted by what each adds and taken over inverse squares, is 179 cm⁻¹.", "Optical vibrations at Γ, without the longitudinal shift, run from 118 to 449 cm⁻¹, and number 33. The lowest one's kinetic energy is 74% Gd and 25% F, and the highest one's 72% Li and 28% F. With the field that a long polar wave brings, the highest frequency in any direction is 554 cm⁻¹, and that vibration's kinetic energy is 61% Li and 34% F."]}, "run_times": {"this_calculation": ["Our DFT code, PBE+D3 DFPT Γ-point phonons, permittivity and Born charges with their ground state (12 atoms, 75 k-points, spin-polarised): 2.3 min on 16 vCPUs (AMD EPYC)."]}}